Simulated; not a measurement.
{"material": "amorphous SiO₂/largely crystalline HfO₂ with an oxide layer of 75% Ge and 25% Ca", "family": "dipole layers between amorphous silica and largely crystalline hafnia", "design": {"dopant": "Ge", "codopant": "Ca", "share": 25}, "added_cations_1e14_per_cm2": {"Ca": 1.81, "Ge": 5.44}, "method": "Learned potentials made this structure. NEP89 quenched the two films, and PET-MAD relaxed them, and then, with every mass set to 25 u, melted the middle of the stack at 5000 K, held it at 3200 K for 4.5 ps, cooled it to 1400 K in 9 ps and then to 100 K, and relaxed it. r²SCAN at 500 eV (PAW, Γ point, dipole correction) then relaxed it for up to 12 steps, towards 0.12 eV/Å. Atoms tagged 0 stayed where the potentials put them, and those tagged 2 moved as one body. The undoped stacks' and crystalline oxides' values were calculated beforehand in the DFT code, with the same PAW files. A threshold shift is the vacuum step of a blank, which is the same stack with a layer of HfO₂, less this stack's.", "check_against_measurements": "This method missed its check: for six elements, differences between mean shifts were 0.32 V off, where 0.25 was allowed and predicting no change gives 0.44. That supports a large change's direction, and not its size. The other quantities are unchecked. No measured shift was compared for Ca. No measured shift was compared for Ge.", "limits": "There is no silicon channel, gate metal or fixed charge, and the layer was put at the interface by hand. The potentials have no explicit long-range electrostatics. PET-MAD's energies favour large dipoles more than r²SCAN's do, so it probably exaggerates differences between layers. The slab's free faces can set its gap. The melt's height is fixed by an assumed volume for each oxide, which the added thickness mostly repeats.", "note": "This is one small glass. Its step scatters from glass to glass by 0.6 to 1.2 V, depending on the layer, so only the mean of many is a prediction. A state's shares are as the DFT code divides it among the atoms, and another division would give other shares.", "zero_of_the_shifts": "The blank only adds HfO₂ to HfO₂, which should shift nothing, yet its vacuum step lies 0.26 ± 0.05 V from that of the stack with no layer, for an unknown cause. So the zero of these shifts is unsure by about that much, and those from the blank were mostly more negative than the measured ones. This layer's mean shift is negative from the blank and positive from the stack with no layer, so the calculation doesn't show which way it moves a threshold.", "threshold_shift_of_all_cells_V": {"mean": -0.26, "standard_error": 0.087, "cells": 128, "mean_from_the_stack_with_no_layer": 0.005}, "r2SCAN": {"vacuum_step_hafnia_less_silica_eV": -0.711, "slab_gap_eV": 3.774, "highest_filled_state_shares": {"O": 0.95, "Si": 0.0, "Hf": 0.05, "Ca": 0.0, "Ge": 0.0}, "lowest_empty_state_shares": {"O": 0.58, "Si": 0.02, "Hf": 0.19, "Ca": 0.03, "Ge": 0.19}, "threshold_shift_V": -1.147, "largest_force_left_eV_per_angstrom": 0.79, "dopants": {"Ca": {"effective_coordination_number": 4.06, "oxygen_bond_angstrom": 2.314, "share_of_its_oxygens_on_Si": 0.43, "share_of_its_oxygens_on_Hf": 0.57}, "Ge": {"effective_coordination_number": 4.09, "oxygen_bond_angstrom": 1.768, "share_of_its_oxygens_on_Si": 0.17, "share_of_its_oxygens_on_Hf": 0.74}}, "Si_O_Si_bridges": 45, "oxygens_on_one_Si": 6, "O_O_bonds": 0}, "structure_from_the_learned_potentials": {"cell_angstrom": [10.5, 10.5, 29.0], "elements": "O O Si O Si O O O O O Si Si O O O O O O O Si O O Si O O O O O Si O O O O Si O Si O Si O O Si O O O Si O O O Si O Si Si Si Si Si O O O O O O O O O Si Si Si Si O Si O Si Hf O O O Hf Hf O O O O O O Hf Hf O O O O O O O O O O O O O O O Hf Hf O O Hf Hf O O Hf Hf O O O Hf O O Hf Hf Hf O Hf O O O O O Hf O O Hf Hf O Hf O O O O Hf Hf O O Hf Hf Ca O O O O Ge O O O O O Ge Ge Ge Ge Ge O O O O Ca O", "tags": "0001001101111000001110110011010100000101011001001011111111001111100000001122122121212221211112212222221121111222212211221121211222112111121211121111111111111111111111", "positions_angstrom": [[3.497, 2.172, 6.259], [4.709, 10.22, 8.586], [0.591, 2.062, 8.621], [7.408, 2.542, 9.211], [2.102, 1.363, 6.269], [1.678, 7.81, 5.161], [0.95, 2.154, 10.168], [3.282, 3.398, 11.229], [9.574, 1.588, 8.277], [8.597, 0.577, 10.621], [7.01, 4.014, 9.686], [9.585, 5.097, 11.277], [5.761, 4.041, 10.706], [1.025, 2.388, 5.603], [9.637, 4.157, 6.352], [4.038, 8.484, 5.813], [7.383, 0.137, 8.228], [5.687, 0.768, 6.419], [4.786, 7.733, 10.794], [4.305, 4.603, 11.067], [10.385, 5.97, 10.148], [10.448, 8.305, 8.894], [4.6, 1.028, 9.604], [8.28, 4.545, 10.496], [1.365, 6.654, 7.541], [8.922, 6.267, 7.972], [8.204, 7.454, 10.166], [2.329, 7.834, 9.82], [2.509, 8.99, 5.919], [8.932, 8.837, 12.19], [2.26, 10.498, 5.394], [3.186, 0.982, 10.394], [4.19, 7.248, 8.19], [8.236, 1.189, 9.096], [9.948, 6.637, 5.626], [6.011, 10.142, 7.56], [7.526, 5.428, 5.932], [3.767, 7.112, 9.707], [5.747, 3.474, 6.334], [4.586, 0.976, 13.161], [4.978, 2.168, 6.873], [9.064, 6.202, 12.363], [10.406, 3.932, 11.962], [4.911, 2.234, 8.516], [9.001, 5.64, 6.48], [6.738, 7.341, 12.463], [5.216, 6.1, 6.294], [1.629, 1.094, 7.817], [0.85, 3.409, 13.208], [0.963, 3.523, 7.98], [5.134, 7.176, 12.281], [9.495, 7.021, 9.261], [6.012, 1.22, 12.417], [2.27, 2.13, 11.11], [8.213, 7.453, 11.799], [3.651, 5.525, 9.932], [4.541, 5.61, 12.364], [1.647, 2.077, 12.591], [6.573, 4.87, 8.386], [2.074, 9.091, 7.472], [7.017, 10.452, 12.696], [5.702, 1.182, 10.82], [9.58, 0.581, 13.218], [6.772, 2.466, 13.182], [8.583, 10.41, 12.124], [6.244, 4.941, 6.779], [4.938, 7.596, 6.821], [1.471, 7.997, 8.467], [6.199, 8.6, 7.094], [1.042, 6.544, 5.942], [1.518, 5.007, 5.659], [0.704, 3.779, 6.378], [9.669, 3.899, 19.717], [3.749, 5.032, 16.028], [6.236, 6.506, 22.024], [9.736, 3.983, 21.834], [6.277, 4.026, 19.729], [7.986, 5.39, 22.316], [7.982, 9.27, 23.77], [7.598, 0.033, 20.103], [6.236, 3.981, 21.832], [8.01, 2.656, 19.934], [2.736, 6.505, 22.026], [3.191, 2.835, 17.769], [4.485, 5.391, 22.316], [0.984, 0.143, 22.302], [7.989, 6.831, 23.836], [4.36, 2.522, 20.017], [9.735, 1.262, 22.016], [6.098, 0.011, 18.023], [10.012, 5.467, 18.358], [1.738, 4.622, 13.71], [4.492, 5.067, 20.17], [4.483, 9.27, 23.774], [4.486, 6.83, 23.839], [1.033, 5.06, 20.287], [6.233, 9.234, 21.82], [4.484, 4.017, 23.785], [9.736, 6.508, 22.014], [4.483, 1.575, 23.831], [9.736, 9.236, 21.818], [6.236, 7.98, 23.406], [4.186, 6.557, 17.472], [4.444, 10.393, 20.078], [2.736, 9.231, 21.82], [9.305, 8.643, 17.199], [7.83, 1.29, 18.475], [1.352, 7.714, 19.576], [3.988, 10.379, 15.584], [0.984, 5.391, 22.315], [9.736, 7.978, 23.401], [0.986, 4.017, 23.787], [0.985, 1.574, 23.833], [1.045, 2.671, 19.536], [2.736, 7.98, 23.407], [2.734, 1.257, 22.014], [3.153, 7.716, 16.223], [0.68, 1.01, 18.408], [9.735, 2.724, 23.414], [6.235, 2.723, 23.412], [9.434, 10.442, 18.24], [2.162, 9.45, 16.137], [7.984, 4.016, 23.788], [10.343, 2.813, 14.334], [2.734, 3.981, 21.831], [6.171, 2.571, 18.227], [5.474, 2.245, 15.607], [4.484, 0.141, 22.3], [0.98, 6.829, 23.836], [6.235, 1.258, 22.018], [4.529, 1.354, 18.457], [2.826, 3.846, 19.727], [7.985, 1.574, 23.834], [2.669, 9.176, 19.728], [1.146, 10.5, 20.097], [9.57, 2.543, 17.992], [4.343, 8.017, 18.962], [0.984, 9.269, 23.773], [9.63, 3.332, 16.042], [7.985, 0.144, 22.301], [0.625, 0.679, 16.202], [8.596, 6.84, 16.526], [6.182, 9.216, 19.611], [2.735, 2.723, 23.41], [2.958, 6.283, 14.259], [8.944, 9.479, 15.457], [2.546, 5.512, 18.323], [2.779, 2.429, 15.044], [6.104, 5.475, 18.121], [2.647, 3.7, 16.27], [0.973, 4.011, 16.523], [4.434, 7.904, 13.501], [0.701, 8.411, 17.13], [2.615, 0.009, 18.016], [7.972, 5.115, 20.174], [4.148, 1.427, 14.795], [10.248, 10.446, 14.738], [7.133, 6.702, 17.403], [7.066, 2.662, 14.961], [0.998, 6.189, 18.886], [7.535, 8.049, 18.557], [8.192, 1.686, 15.953], [5.809, 7.36, 16.427], [7.882, 4.161, 15.354], [5.757, 8.973, 14.887], [1.159, 9.428, 14.419]]}, "structure_after_r2SCAN": {"cell_angstrom": [10.5, 10.5, 29.0], "elements": "O O Si O Si O O O O O Si Si O O O O O O O Si O O Si O O O O O Si O O O O Si O Si O Si O O Si O O O Si O O O Si O Si Si Si Si Si O O O O O O O O O Si Si Si Si O Si O Si Hf O O O Hf Hf O O O O O O Hf Hf O O O O O O O O O O O O O O O Hf Hf O O Hf Hf O O Hf Hf O O O Hf O O Hf Hf Hf O Hf O O O O O Hf O O Hf Hf O Hf O O O O Hf Hf O O Hf Hf Ca O O O O Ge O O O O O Ge Ge Ge Ge Ge O O O O Ca O", "tags": "0001001101111000001110110011010100000101011001001011111111001111100000001122122121212221211112212222221121111222212211221121211222112111121211121111111111111111111111", "positions_angstrom": [[3.497, 2.172, 6.259], [4.709, 10.22, 8.586], [0.591, 2.062, 8.621], [7.399, 2.539, 9.198], [2.102, 1.363, 6.269], [1.678, 7.81, 5.161], [0.908, 2.192, 10.172], [3.306, 3.348, 11.245], [9.574, 1.588, 8.277], [8.524, 0.553, 10.602], [7.064, 4.02, 9.69], [9.685, 5.126, 11.248], [5.82, 4.095, 10.718], [1.025, 2.388, 5.603], [9.637, 4.157, 6.352], [4.038, 8.484, 5.813], [7.383, 0.137, 8.228], [5.687, 0.768, 6.419], [4.742, 7.687, 10.824], [4.322, 4.564, 11.046], [10.417, 6.01, 10.101], [10.448, 8.305, 8.894], [4.539, 1.025, 9.568], [8.403, 4.446, 10.501], [1.365, 6.654, 7.541], [8.922, 6.267, 7.972], [8.181, 7.405, 10.149], [2.321, 7.799, 9.816], [2.509, 8.99, 5.919], [8.806, 8.814, 12.169], [2.26, 10.498, 5.394], [3.104, 0.973, 10.318], [4.19, 7.248, 8.19], [8.236, 1.189, 9.096], [9.948, 6.637, 5.626], [6.011, 10.142, 7.56], [7.526, 5.428, 5.932], [3.757, 7.075, 9.702], [5.747, 3.474, 6.334], [4.308, 0.758, 13.057], [4.978, 2.168, 6.873], [9.097, 6.19, 12.334], [10.807, 4.209, 11.932], [4.911, 2.234, 8.516], [9.001, 5.64, 6.48], [6.708, 7.173, 12.419], [5.216, 6.1, 6.294], [1.629, 1.094, 7.817], [0.775, 3.301, 13.237], [0.963, 3.523, 7.98], [5.1, 7.115, 12.304], [9.487, 7.037, 9.247], [5.758, 1.096, 12.393], [2.241, 2.118, 11.093], [8.171, 7.395, 11.785], [3.654, 5.48, 9.908], [4.466, 5.553, 12.368], [1.599, 2.026, 12.566], [6.573, 4.87, 8.386], [2.074, 9.091, 7.472], [6.803, 10.35, 12.598], [5.597, 1.178, 10.788], [9.284, 0.573, 13.204], [6.417, 2.368, 13.153], [8.377, 10.367, 12.08], [6.244, 4.941, 6.779], [4.938, 7.596, 6.821], [1.471, 7.997, 8.467], [6.199, 8.6, 7.094], [1.042, 6.544, 5.942], [1.518, 5.007, 5.659], [0.704, 3.779, 6.378], [8.922, 3.784, 19.538], [3.355, 4.741, 16.152], [5.518, 6.346, 21.834], [9.018, 3.824, 21.644], [5.582, 3.824, 19.55], [7.268, 5.231, 22.126], [7.263, 9.11, 23.58], [6.911, -0.112, 19.935], [5.518, 3.822, 21.642], [7.281, 2.512, 19.783], [2.017, 6.346, 21.836], [2.522, 2.664, 17.651], [3.767, 5.232, 22.126], [0.266, -0.016, 22.112], [7.271, 6.671, 23.646], [3.714, 2.408, 19.89], [9.017, 1.103, 21.826], [5.427, -0.163, 17.855], [9.28, 5.402, 18.166], [1.79, 4.2, 14.176], [3.791, 4.977, 19.846], [3.765, 9.111, 23.584], [3.767, 6.671, 23.649], [0.297, 4.884, 20.098], [5.514, 9.074, 21.63], [3.766, 3.857, 23.595], [9.018, 6.349, 21.824], [3.765, 1.416, 23.641], [9.018, 9.077, 21.628], [5.518, 7.821, 23.217], [3.648, 6.215, 17.612], [3.747, 10.25, 19.923], [2.017, 9.072, 21.63], [8.762, 8.535, 17.121], [7.145, 1.144, 18.299], [0.63, 7.572, 19.375], [3.73, 10.107, 15.462], [0.266, 5.232, 22.125], [9.018, 7.819, 23.211], [0.268, 3.858, 23.597], [0.267, 1.415, 23.643], [0.37, 2.488, 19.406], [2.017, 7.82, 23.217], [2.016, 1.098, 21.825], [2.573, 7.372, 16.204], [0.034, 0.897, 18.231], [9.017, 2.565, 23.224], [5.517, 2.564, 23.222], [8.772, 10.323, 18.087], [1.915, 9.18, 16.07], [7.266, 3.857, 23.598], [9.944, 2.912, 14.03], [2.015, 3.822, 21.641], [5.485, 2.408, 18.037], [4.823, 2.318, 15.372], [3.765, -0.018, 22.11], [0.262, 6.67, 23.646], [5.517, 1.099, 21.828], [3.845, 1.218, 18.331], [2.106, 3.653, 19.511], [7.267, 1.415, 23.645], [1.986, 9.013, 19.567], [0.479, 10.333, 19.883], [8.881, 2.416, 17.912], [3.683, 7.862, 18.894], [0.266, 9.11, 23.583], [9.217, 2.928, 15.877], [7.267, -0.015, 22.111], [-0.305, 1.022, 16.042], [7.92, 6.881, 16.262], [5.504, 9.064, 19.446], [2.017, 2.564, 23.22], [3.092, 6.071, 14.364], [8.476, 9.338, 15.329], [1.824, 5.365, 18.177], [2.229, 1.881, 15.158], [5.593, 5.294, 17.989], [2.083, 3.503, 15.96], [0.419, 3.74, 16.464], [4.439, 7.812, 13.556], [0.172, 8.642, 17.02], [2.05, -0.122, 17.815], [7.276, 4.968, 20.006], [3.71, 1.169, 14.671], [9.802, 10.36, 14.725], [6.556, 6.58, 17.266], [6.508, 2.57, 14.947], [0.293, 6.025, 18.731], [6.925, 7.911, 18.441], [7.454, 1.395, 15.864], [5.135, 7.177, 16.391], [7.473, 3.947, 15.379], [5.725, 8.9, 15.034], [0.803, 9.499, 14.478]]}, "run_times": ["melt and quench of 2 cells with the learned potential PET-MAD, 64 runs (166 atoms): 2,285 to 4,811 s each on 4 vCPUs (AMD EPYC, Intel Xeon).", "r²SCAN relaxation, 128 runs (166 atoms): 95 to 694 s each on 16 vCPUs (AMD EPYC, Intel Xeon).", "HSE06 single point, 4 runs (166 atoms): 393 to 558 s each on 16 vCPUs (AMD EPYC)."]}